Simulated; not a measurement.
{"formula": "Ba4Bi2S", "space_group": "C2/m", "property": "relaxed structure and formation energy", "method": {"name": "r²SCAN+rVV10", "program": "dft"}, "notes": ["A learned potential took the relaxation's first steps, and DFT finished it. No distortion of lower symmetry was looked for, except any that an order of spins or orbitals brings, so the crystal may be unstable against one.", "The values with spin–orbit coupling rest on a further run, with no atom moved. All the others leave it out.", "The hull is built from a list of measured and predicted phases of these elements, in the same method. Most of those were relaxed by a learned potential and then loosely by DFT, which in a few left the potential's cell as it was.", "Without spin–orbit coupling, which lowers free atoms of Tl, Pb, Bi and Po, the cohesive energy is too high.", "A label such as Ba1 counts that element's sites, in the structure's order.", "The formation energy is relative to bcc Ba, rhombohedral Bi and orthorhombic S₈.", "Our list of phases has no other structure of this formula, so none was compared.", "Its two gaps alone don't show whether spin–orbit coupling has inverted the bands.", "Without spin–orbit coupling, the gap in r²SCAN+rVV10 of a compound of Pb, Bi or Po can be far wider than the real one, as it is in PbTe and Bi₂Te₃.", "With spin–orbit coupling a gap in r²SCAN+rVV10 is usually too narrow, unless the bands are inverted, so it needn't be nearer the real one than the gap without."], "caution": "Some of these results are doubtful; see the notes after them.", "structure": {"cell": {"a": 13.79, "b": 4.846, "c": 9.322, "beta": 114.98}, "sites": [["Ba", "4i", 0.0767, 0, 0.3762], ["Ba", "4i", 0.3384, 0, 0.9333], ["Bi", "4i", 0.3429, 0, 0.3142], ["S", "2a", 0, 0, 0]], "relaxed_in": "r²SCAN+rVV10", "before_relaxation": {"source": "a calculated one from the Alexandria database", "space_group": "C2/m", "cell": {"a": 14.362, "b": 4.873, "c": 9.5, "beta": 116.63}, "sites": [["Ba", "4i", 0.0757, 0, 0.3764], ["Ba", "4i", 0.3398, 0, 0.9353], ["Bi", "4i", 0.3444, 0, 0.3139], ["S", "2a", 0, 0, 0]]}}, "values": {"formation_energy_eV_per_atom": -1.447, "energy_above_hull_meV_per_atom": 93, "cohesive_energy_eV_per_atom": 3.89, "band_gap_eV": 0.51, "gap_is_direct": false, "least_direct_gap_eV": 0.6, "density_g_per_cm3": 5.88, "volume_Å3_per_atom": 40.34, "magnetic_order": "none", "formation_energy_with_spin_orbit_eV_per_atom": -1.439, "band_gap_with_spin_orbit_eV": 0.21, "least_direct_gap_with_spin_orbit_eV": 0.21, "dimensions_of_bonding": 3, "is_polar": false, "nearest_neighbours_Å": {"Ba–S": 3.17, "Ba–Bi": 3.53}, "neighbours": {"Ba1": "1 S at 3.21 Å, 5 Bi (2 at 3.57, 2 at 3.88 and 1 at 3.95 Å) and 1 Ba at 3.73 Å", "Ba2": "2 S at 3.17 Å (100° apart) and 3 Bi (1 at 3.53 and 2 at 3.55 Å)", "Bi": "8 Ba at 3.53 to 3.95 Å", "S": "6 Ba (4 at 3.17 and 2 at 3.21 Å) [SBa₆ octahedron, angles 80 to 100°]"}, "lowest_mixture_of_other_formulas": [{"formula": "Ba3Bi2", "space_group": "I-42d", "share_of_atoms": 0.714, "formation_energy_eV_per_atom": -1.177, "structure_is_by_analogy": true}, {"formula": "BaS", "space_group": "Fm-3m", "share_of_atoms": 0.286, "formation_energy_eV_per_atom": -2.448, "structure_is_from": "the Materials Project"}], "energy_above_that_mixture_meV_per_atom": 93}, "notes_on_the_results": {"notes": ["With a gap as narrow as this crystal's, r²SCAN+rVV10 can put the wrong valley lowest, as it does in Ge.", "No moments survive from a start with parallel spins.", "The band gap is indirect, from Γ to the zone-boundary point k = (1, 0, 0). The least direct gap lies at the zone-boundary point k = (1, 0, 0). Here k is in the reciprocal axes of the conventional cell."], "on_the_method": {"known_error": "On compounds with a large volume per atom in our tests, it missed measured formation enthalpies by 0.06 eV per atom and volumes by 1.7% on average. Its competing phases and elements may have used any of our builds. Put on one zero, their energies agreed within 0.13 meV per atom in nine of ten, but about one magnetic run in fifty ended in another state."}}, "run_times": {"relaxation_and_ground_state": ["The learned potential PET-MAD, first guess at the structure, which DFT may not use (7 atoms): 13 s on 4 vCPUs (AMD EPYC).", "r²SCAN+rVV10 single point, 2 runs (7 atoms): 8 s (50 k-points) and 13 s (36 k-points, spin-polarised) on 4 vCPUs (AMD EPYC).", "r²SCAN+rVV10 relaxation, 2 runs (7 atoms): 13 s (72 k-points, 7 steps) and 13 s (144 k-points, 4 steps) on 16 vCPUs (AMD EPYC).", "r²SCAN+rVV10 single point with band energies (7 atoms, 100 k-points, bands at 140 k-points): 14 s on 16 vCPUs (AMD EPYC).", "r²SCAN+rVV10 single point with band energies (7 atoms, 100 k-points, bands at 10 k-points): 11 s on 4 vCPUs (AMD EPYC).", "r²SCAN+rVV10+SOC single point with band energies, 2 runs (7 atoms, 50 k-points): 10 s (bands at 8 k-points) and 11 s (with a search for the band edges over many further k-points) on 16 vCPUs (AMD EPYC).", "Together these used 19 vCPU-minutes."]}}